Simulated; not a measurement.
{"formula": "AgVI4", "space_group": "C2/m", "property": "magnetic ground state among collinear orders", "method": {"name": "r²SCAN+U+rVV10 (U = 1 eV on V)", "program": "dft", "known_error": "On oxides and halides with a U in our tests, it told rightly whether a magnet has a net moment or is an antiferromagnet in 158 of 184, missed measured ordered moments by 0.3 μB on average, and gave an order to 10 of 11 that really have none. Its competing phases and elements may have used any of our builds. Put on one zero, their energies agreed within 0.13 meV per atom in nine of ten, but about one magnetic run in fifty ended in another state."}, "notes": ["The moments are spins alone, and a site's is that within a sphere whose radius is about 0.4 of its atom's shortest bond.", "A label such as I1 counts that element's sites, in the structure's order.", "The values with spin–orbit coupling rest on a further run, with no atom moved and the spins started along c. All the others leave it out.", "The polarisation is averaged over about 0.1 eV.", "Moments that are too large can reverse the polarisation's sign, as they do in iron."], "caution": "Some of these results are doubtful; see the notes after them.", "structure": {"cell": {"a": 14.963, "b": 4.08, "c": 7.34, "beta": 118.61}, "sites": [["Ag", "2a", 0, 0, 0], ["V", "2d", 0, 0.5, 0.5], ["I", "4i", 0.1264, 0, 0.4817], ["I", "4i", 0.3817, 0, 0.0651]], "relaxed_in": "r²SCAN+U+rVV10 (U = 1 eV on V)", "starting_structure": "a calculated one from the Alexandria database"}, "values": {"magnetic_order": "ferromagnetic", "kind_of_order_is_decided_in_this_method": true, "net_moment_μB_per_formula_unit": 2.0, "magnetisation_T": 0.12, "site_moments_μB": {"Ag": -0.12, "V": 2.44, "I1": -0.06, "I2": -0.17}, "spin_polarisation_at_fermi_level_percent": 94, "with_spin_orbit": {"sizes_of_spin_moments_μB": {"V": 2.47, "I": {"from": 0.06, "to": 0.16}}, "net_spin_moment_μB_per_formula_unit": 2.09}, "without_it_on_the_same_k_points": {"sizes_of_spin_moments_μB": {"V": 2.44, "I": {"from": 0.06, "to": 0.17}}, "net_spin_moment_μB_per_formula_unit": 2.0}, "list_of_orders": [{"order": "parallel spins", "energy_meV_per_magnetic_atom": 0}, {"order": "spins opposed in none of the V–V pairs at 4.08 Å, none at 7.34 Å and all at 7.75 Å", "energy_meV_per_magnetic_atom": 9.1}, {"order": "spins opposed in none of the V–V pairs at 4.08 Å, all at 7.34 Å and all at 7.75 Å", "energy_meV_per_magnetic_atom": 38}, {"order": "spins opposed in all of the V–V pairs at 4.08 Å, none at 7.34 Å and half at 7.75 Å", "energy_meV_per_magnetic_atom": 41}]}, "ground_state": {"method": "r²SCAN+U+rVV10", "program": "dft", "energy_above_hull_meV_per_atom": 12}, "notes_on_the_results": {"notes": ["By their coarse meshes of k-points, the list's energies can be several meV off.", "This is the lowest state found from 12 collinear starts. The list's distances and energies, per V, are from rougher runs with fewer k-points, on the structure relaxed from parallel spins. With the two compared states relaxed and with the full k-points, the best other state lies 8.8 meV per V higher. The list leaves out further states, from +41 up.", "The electrons with a U may settle in several states, and this is the lowest that a search found in this cell.", "The minority spin has a gap of 2.80 eV, with the Fermi level within 0.05 eV of its lower edge.", "The crystal comes out as a metal with its U, which suits insulators: a U favours moments, and an order of charges or orbitals that would open a gap can be missed."]}}